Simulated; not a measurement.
{"formula": "Na2Ba5Br12", "space_group": "C2/m", "property": "relaxed structure and formation energy", "method": {"name": "r²SCAN+rVV10", "program": "dft"}, "notes": ["A learned potential took the relaxation's first steps, and DFT finished it. No distortion of lower symmetry was looked for, except any that an order of spins or orbitals brings, so the crystal may be unstable against one.", "The hull is built from a list of measured and predicted phases of these elements, in the same method. Most of those were relaxed by a learned potential and then loosely by DFT, which in a few left the potential's cell as it was.", "A label such as Ba1 counts that element's sites, in the structure's order.", "The formation energy is relative to bcc Na, bcc Ba and solid Br₂.", "Our list of phases has no other structure of this formula, so none was compared.", "The gap of a halide in r²SCAN+rVV10 is typically 25 to 35% too narrow, by our tests."], "values": {"formation_energy_eV_per_atom": -2.317, "energy_above_hull_meV_per_atom": 80, "cohesive_energy_eV_per_atom": 3.96, "band_gap_eV": 4.52, "gap_is_direct": false, "least_direct_gap_eV": 4.55, "density_g_per_cm3": 3.98, "volume_Å3_per_atom": 37.17, "magnetic_order": "none", "dimensions_of_bonding": 3, "is_polar": false, "nearest_neighbours_Å": {"Na–Br": 2.85, "Ba–Br": 3.08}, "neighbours": {"Na": "6 Br (2 at 2.85, 2 at 2.91 and 2 at 3.01 Å) [NaBr₆ octahedron, angles 86 to 96°]", "Ba1": "6 Br (2 at 3.08 and 4 at 3.31 Å) [BaBr₆ octahedron, angles 76 to 104°]", "Ba2 and Ba3": "7 Br at 3.18 to 3.37 Å", "Br1": "2 Na at 2.85 Å and 1 Ba at 3.08 Å", "Br2": "2 Na at 3.01 Å and 2 Ba at 3.18 and 3.21 Å", "Br3": "4 Ba at 3.29 to 3.37 Å", "Br4": "1 Na at 2.91 Å and 3 Ba (1 at 3.20, 1 at 3.23 and 1 at 3.28 Å)"}, "shortest_distances_of_other_pairs_Å": {"Na–Na": 3.87}, "lowest_mixture_of_other_formulas": [{"formula": "BaBr2", "space_group": "Pnma", "share_of_atoms": 0.789, "formation_energy_eV_per_atom": -2.556, "structure_is_from": "the Materials Project"}, {"formula": "NaBr", "space_group": "Fm-3m", "share_of_atoms": 0.21, "formation_energy_eV_per_atom": -1.8, "structure_is_from": "the Materials Project"}], "energy_above_that_mixture_meV_per_atom": 80}, "structure": {"cell": {"a": 17.752, "b": 8.082, "c": 10.293, "beta": 106.93}, "sites": [["Na", "4g", 0, 0.2392, 0], ["Ba", "2c", 0, 0, 0.5], ["Ba", "4i", 0.3091, 0, 0.655], ["Ba", "4i", 0.3175, 0, 0.1551], ["Br", "4i", 0.0143, 0, 0.8051], ["Br", "4i", 0.4966, 0, 0.7893], ["Br", "8j", 0.1538, 0.2512, 0.5716], ["Br", "8j", 0.1714, 0.2555, 0.0927]], "relaxed_in": "r²SCAN+rVV10", "before_relaxation": {"source": "a calculated one from the Alexandria database", "space_group": "C2/m", "cell": {"a": 18.025, "b": 8.273, "c": 10.543, "beta": 107.17}, "sites": [["Na", "4g", 0, 0.2339, 0], ["Ba", "2c", 0, 0, 0.5], ["Ba", "4i", 0.3103, 0, 0.6556], ["Ba", "4i", 0.3164, 0, 0.1547], ["Br", "4i", 0.0104, 0, 0.8004], ["Br", "4i", 0.4978, 0, 0.7936], ["Br", "8j", 0.1548, 0.2518, 0.5718], ["Br", "8j", 0.1731, 0.2605, 0.093]]}}, "notes_on_the_results": {"notes": ["Through its 6 Br, Na shares edges with 2 Na and 4 Ba, and corners with 4 Ba. Through its 6 Br, Ba1 shares edges with 2 Ba, and corners with 4 Na and 8 Ba (Ba–Br–Ba 118 to 123°). Through its 7 Br, Ba2 shares edges with 2 Na and 7 Ba, and corners with 3 Ba. Through its 7 Br, Ba3 shares edges with 2 Na and 6 Ba, and corners with 2 Na and 3 Ba.", "No moments survive from a start with parallel spins.", "The band gap is indirect, from the zone-boundary point k = (1, 0, 0) to Γ. The least direct gap lies at Γ. Here k is in the reciprocal axes of the conventional cell."], "on_the_method": {"known_error": "On compounds with a large volume per atom in our tests, it missed measured formation enthalpies by 0.06 eV per atom and volumes by 1.7% on average. Its competing phases and elements may have used any of our builds. Put on one zero, their energies agreed within 0.13 meV per atom in nine of ten, but about one magnetic run in fifty ended in another state."}}, "run_times": {"relaxation_and_ground_state": ["The learned potential PET-MAD, first guess at the structure, which DFT may not use (19 atoms): 12 s on 4 vCPUs (AMD EPYC).", "r²SCAN+rVV10 single point (19 atoms, 15 k-points, spin-polarised): 14 s on 16 vCPUs (Intel Xeon).", "r²SCAN+rVV10 relaxation, 2 runs (19 atoms): 12 s (60 k-points, 2 steps) and 26 s (15 k-points, 7 steps) on 16 vCPUs (Intel Xeon).", "r²SCAN+rVV10 single point with band energies, 2 runs (19 atoms, 15 k-points): 8 s (bands at 10 k-points) and 30 s (bands at 45 k-points) on 16 vCPUs (Intel Xeon).", "Together these used 25 vCPU-minutes."]}}